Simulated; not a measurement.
{"formula": "CsRb2Ca2F7", "space_group": "I4/mmm", "property": "spin–orbit splittings at the band edges", "method": {"name": "r²SCAN with spin–orbit coupling", "program": "dft", "known_error": "In our tests on 11 semiconductors with no atom heavier than tellurium, r²SCAN's split-off energies were typically 5% under the measured ones (in Carrier and Wei, arXiv:cond-mat/0403409), while its gaps are usually too narrow, and its spin splittings have had only one test against measurement (Sakano et al., arXiv:1205.3005)."}, "notes": ["The bands, and so the gap, were made self-consistent with spin–orbit coupling, with no atom moved.", "The crystal has an inversion, which with time reversal keeps every level twofold, so no band's spins are split.", "Coordinates of k are in the reciprocal axes of the conventional cell.", "The remaining notes are on the crystal's structure and ground state.", "The gap of a halide in r²SCAN is typically 25 to 35% too narrow, by our tests."], "structure": {"cell": {"a": 4.469, "c": 23.048}, "sites": [["Cs", "2a", 0, 0, 0], ["Rb", "4e", 0, 0, 0.1869], ["Ca", "4e", 0, 0, 0.4009], ["F", "2b", 0, 0, 0.5], ["F", "4e", 0, 0, 0.3047], ["F", "8g", 0, 0.5, 0.0992]], "relaxed_in": "r²SCAN", "starting_structure": "a calculated one from the Alexandria database"}, "values": {"r²SCAN_gap_without_the_coupling_eV": 7.01, "r²SCAN_gap_with_the_coupling_eV": 7.01, "valence_top_at": "zone-boundary point k = (0.5, 0.5, 0)", "conduction_bottom_at": "Γ", "valence_spin_splitting_meV": 0, "valence_spin_splitting_coefficient_α_eV_Å": 0, "conduction_spin_splitting_meV": 0, "conduction_spin_splitting_coefficient_α_eV_Å": 0}, "ground_state": {"method": "r²SCAN", "program": "dft", "energy_above_hull_meV_per_atom": 4, "magnetic_order": "none"}, "notes_on_the_results": {"notes": ["Without the coupling, neither edge is a threefold level that lies clear of the other bands, so no split-off energy is given."]}, "run_times": {"this_property": ["r²SCAN+SOC single point with band energies (12 atoms, 49 k-points, with a search for the band edges over many further k-points): 12 s on 16 vCPUs (Intel Xeon)."]}}